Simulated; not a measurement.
{"property": "binding energies and charge levels of a defect pair", "host": "wurtzite ZnO", "formula": "ZnO", "space_group": "P6_3mc", "defect": "F on a site of O next to Mg on a site of Zn", "symbol": "F_O–Mg_Zn", "method": "The defects' values and the gaps are calculated by DFT, and not measured. The main ones are the hybrid HSE06's, with PBE0's and r²SCAN's beside them where those were obtained. The program is the DFT code, a plane-wave PAW code, at 420 eV, with one mean-value k-point in each supercell. In every functional the cell is held at r²SCAN's lattice, and the host's sites and the distances between them are r²SCAN's. At each charge r²SCAN relaxed many starts in the small cell (sites, bonds made or broken, spins and random moves), and the best of those in the main cell. HSE06 then relaxed the best few at the charges that might be stable, with further starts where a carrier might settle on one atom. PBE0, whose gap is wider, relaxed HSE06's lowest states again. Charged cells have Kumagai and Oba's correction (Phys. Rev. B 89, 195205), by our own code, with the static permittivity. Band edges are the perfect crystal's in the same functional, a hybrid's from a coarse mesh plus r²SCAN's change to a fine one, and they aren't shifted to the measured gap. As a check of the size, r²SCAN's lowest structures were relaxed again in the large cell. There is no spin–orbit coupling, dispersion term or vibrational energy. Each run's spin is collinear and fixed. Open shells with no net spin were tried only on dangling bonds in a covalent crystal, or where some moments had turned over by themselves. Holes on separate anions were mostly tried only with parallel spins, so their net spin is undecided.", "known_error": "Against 60 measured levels of pairs, most of them in Si and none a deep one in an oxide, this method's HSE06 missed by 0.09 eV on average and by at most 0.42, so close levels or spins may be in the wrong order, and 14 of the 60 came out metastable or at or beyond a band's edge. Against 18 measured binding energies HSE06 missed by 0.21 eV on average and by at most 0.74, nearly always binding too strongly. Other functionals' values weren't checked against measurements. Levels in wide-gap oxides and nitrides are probably less sure, since they move with the share of exact exchange. The large cell moved about 95% of r²SCAN's levels and bindings by 0.09 eV or less, though it tends to move a layered host's further. Searching 61 defects again, with three times the random moves, found a lower state in HSE06 for 5 of them, by 0.2 to 0.5 eV, and at 7 of 183 stable charges.", "definitions": "The two parts are nearest neighbours of their kinds of site, and an interstitial lies beside its partner or on an atom beside it. A binding energy is the separate parts' energy less the pair's, so it's positive where they attract. At a fixed charge the parts share it in the cheapest way that their counted states allow, which may leave a hole (h⁺) or an electron (e⁻) to the crystal. At a given Fermi level each has its own stable charge, and electrons come and go at that level. A neutral defect is the lowest of its neutral state and its charged ones with their carriers given to the crystal, at the band's edge or self-trapped. Each charge has the lowest sites, shape and spin that were found for it, so a level may join states on unlike sites. Levels are thermodynamic. Stable charges, structures and unlabelled values are HSE06's. A level at or just beyond an edge is of a localised state, and may lie inside the real gap, above all where HSE06's is too narrow. Another functional's values are for the same charges, from its own valence band, and may lie outside its own gap. They're left out where no such state was obtained in it, or its lowest isn't counted. A state isn't counted if a carrier has over 30% of its weight spread on the far half of the atoms, so shallow, hydrogen-like levels are missing, and such a donor or acceptor shows as charged across the gap. Nor is one in which the host breaks down at an extreme charge, by joining its anions with more holes than the parts bring or by further atoms leaving their sites, though most that have a milder charge's shape do count, as do most pairs with v_O at +2. Such states weren't searched in full. A state's energy is its cell's less the perfect cell's, with its electrons exchanged at the valence band's top and no reservoir for its atoms. Its nearest atoms are in Å from its middle. An atom's moment is the spin in its share of the cell, which can be a neighbour's dangling bond's. A small v is a vacancy.", "notes_with_values_in_HSE06_unless_they_name_another_method": [], "band_gap_eV": {"HSE06": 2.53, "PBE0": 3.21, "r2SCAN": 1.24}, "binding_energies": {"at_fixed_charge": [{"reaction": "F_O(+1) + Mg_Zn(0) → F_O–Mg_Zn(+1)", "binding_eV": {"HSE06": 0.06, "PBE0": 0.06, "r2SCAN": 0.06, "r2SCAN_in_the_large_cell": 0.05}}], "by_fermi_level_in_HSE06": [{"fermi_level": "the valence band's top", "reaction": "F_O(+1) + Mg_Zn(0) → F_O–Mg_Zn(+1)", "binding_eV": {"HSE06": 0.06}}, {"fermi_level": "mid-gap", "reaction": "F_O(+1) + Mg_Zn(0) → F_O–Mg_Zn(+1)", "binding_eV": {"HSE06": 0.06}}, {"fermi_level": "the conduction band's bottom", "reaction": "F_O(+1) + Mg_Zn(0) → F_O–Mg_Zn(+1)", "binding_eV": {"HSE06": 0.06}}], "between_neutral_defects_in_HSE06": {"binding_eV": {"HSE06": 0.06}, "with_their_carriers_in_the_crystal": ["F_O–Mg_Zn(+1)", "F_O(+1)"]}, "further_apart_in_r2SCAN": {"charge": 1, "about": "Some pairings beyond nearest neighbours, on the nearest pair's kinds of site, each relaxed once at its spin, with no search. A negative energy means that it's bound more strongly.", "pairings": [{"sites_apart_Å": 3.23, "energy_above_the_nearest_pair_eV": {"r2SCAN": 0.03}}, {"sites_apart_Å": 3.79, "energy_above_the_nearest_pair_eV": {"r2SCAN": 0.03}}, {"sites_apart_Å": 4.57, "energy_above_the_nearest_pair_eV": {"r2SCAN": 0.04}}]}}, "stable_charges_in_HSE06": [1], "charge_transition_levels": [], "parts_alone": {"F_O": {"stable_charges_in_HSE06": [1], "charge_transition_levels": []}, "Mg_Zn": {"stable_charges_in_HSE06": [0], "charge_transition_levels": []}}, "states": [{"method": "HSE06", "charge": 1, "stable_for_fermi_levels_eV": [0.0, 2.53], "net_spin_μB": 0, "structure": "One F lies on a 4-fold site of O, with 1 Mg at 1.98 Å and 3 Zn at 2.21 to 2.27 Å. One Mg lies on a 4-fold site of Zn, with 3 O at 1.93 to 1.94 Å and 1 F at 1.98 Å. Those two atoms are 1.98 Å apart.", "energy_eV": {"HSE06": 1149.106}, "of_which_Kumagai_Oba_correction_eV": 0.163, "nearest_atoms": ["F 0.00 0.94 -0.30", "Mg 0.00 -0.94 0.30", "O 1.61 -1.79 -0.33", "O -1.61 -1.79 -0.33", "O 0.00 -0.86 2.24", "Zn 1.80 2.04 0.37", "Zn -1.80 2.04 0.37", "Zn 0.00 1.00 -2.57"]}], "search": {"charges_tried": [-1, 0, 1], "r2SCAN_relaxations_in_the_small_cell": 150, "r2SCAN_relaxations_in_the_main_cell": 4, "HSE06_relaxations": 1}, "host_crystal": {"lattice": "relaxed in r²SCAN", "primitive_cell_Å": ["3.2351 0.0000 0.0000", "-1.6176 2.8017 0.0000", "0.0000 0.0000 5.2112"], "atoms_Å": ["Zn 0.0000 1.8678 5.2096", "Zn 1.6176 0.9339 2.6040", "O 0.0000 1.8678 1.9767", "O 1.6176 0.9339 4.5823"], "static_permittivity_in_r2SCAN_xx_yy_zz": [8.8, 8.8, 9.7], "supercells": {"small": {"atoms": 72, "nearest_image_Å": 10}, "main": {"atoms": 140, "nearest_image_Å": 12.4, "matrix": [[2, 4, -1], [1, -3, -1], [-4, -3, -1]], "k_point": [0.23, -0.23, 0.25]}, "large": {"atoms": 280, "nearest_image_Å": 16}}}, "run_times": ["search of many r²SCAN relaxations, four at a time, in the small cell, 6 runs (72 atoms): 336 to 1,036 s each on 16 vCPUs (AMD EPYC).", "r²SCAN relaxation, in the main cell, 12 runs: 40 to 121 s each on 8 vCPUs (AMD EPYC, Intel Xeon).", "HSE06 band edges, in the primitive cell (4 atoms): 8 s on 32 vCPUs (AMD EPYC).", "r²SCAN band edges, in the primitive cell, 2 runs (4 atoms): 5 to 10 s each on 32 vCPUs (AMD EPYC).", "HSE06 relaxation, in the main cell, 2 runs: 5 to 6 s each on one H100.", "r²SCAN relaxation, in the large cell: 57 s on 32 vCPUs (AMD EPYC).", "r²SCAN relaxation, in the large cell: 5 s on one H100.", "PBE0 relaxation, in the main cell, 2 runs: 5 to 6 s each on one H100.", "PBE0 band edges, in the primitive cell (4 atoms): 7 s on 32 vCPUs (AMD EPYC)."]}